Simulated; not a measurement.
{"series": "The resistance of the Σ57 (871)[-111] symmetric tilt boundary in cubic conductors", "what_changes": "the conductor, and with it any crystal structure and the boundary's lowest form, such as which element lies on its plane", "about": "These values are gathered from the members' own records, and the series may have further members that aren't given here. A pair of members is compared in the methods that have both. The methods disagree on it if two put it in opposite orders, each by more than any stated margin, and it's otherwise too close to tell if one is within that margin. Signs are counted likewise. A percentage is null where the mean size is within the margin. Agreement between methods doesn't show that they're right.", "quantities": [{"quantity": "the specific resistance at 300 K, in fΩ m²", "methods_and_checks": [{"for": ["Cu (fcc)", "Al (fcc)", "Mo (bcc)", "Rh (fcc)"], "about": "Landauer transmission from plane-wave DFT, in r²SCAN, PBEsol and LAK (the meta-GGA of Lebeda, Aschebrock and Kümmel), across one flat, ordered boundary that r²SCAN relaxed from potentials' proposals. The resistance leaves out the perfect crystals' ballistic one. This method missed its lab check. As a share of what measured polycrystals show for each boundary crossed, which is itself uncertain by up to twofold, the median resistance of clean coincidence boundaries was about 90% in Al, 20% in Cu and 20% in Ni. Against less certain measurements it was about 50% in Au and 80% in Mo. Aluminium's coherent twin resisted 9 times as much as in its one measurement, in each of two programs. Earlier studies by this method missed too, as real boundaries in bulk metals resisted more than the calculated ones."}, {"for": ["Ir (fcc)", "Ta (bcc)", "W (bcc)"], "about": "Landauer transmission from plane-wave DFT, in r²SCAN, PBEsol, LAK (the meta-GGA of Lebeda, Aschebrock and Kümmel) and PBEsol+SOC (with spin–orbit coupling), across one flat, ordered boundary that r²SCAN relaxed from potentials' proposals. The resistance leaves out the perfect crystals' ballistic one. This method missed its lab check. As a share of what measured polycrystals show for each boundary crossed, which is itself uncertain by up to twofold, the median resistance of clean coincidence boundaries was about 90% in Al, 20% in Cu and 20% in Ni. Against less certain measurements it was about 50% in Au and 80% in Mo. Aluminium's coherent twin resisted 9 times as much as in its one measurement, in each of two programs. Earlier studies by this method missed too, as real boundaries in bulk metals resisted more than the calculated ones."}], "members": [{"member": "Cu (fcc)", "note": "Few or none of the search's random starts led straight to this form, so a lower one may well exist. A lower candidate was set aside, since its grains had distorted to their middles or its relaxation hadn't ended. The bicrystal in which it was searched was distorted even in its grains' middles, so thicker grains may have another form.", "r²SCAN": 0.0641, "PBEsol": 0.0639, "LAK": 0.0653}, {"member": "Al (fcc)", "note": "The bicrystal in which it was searched was distorted even in its grains' middles, so thicker grains may have another form.", "r²SCAN": 0.238, "PBEsol": 0.219, "LAK": 0.24}, {"member": "Ir (fcc)", "r²SCAN": 0.366, "PBEsol": 0.361, "LAK": 0.38, "PBEsol+SOC": 0.396}, {"member": "Mo (bcc)", "r²SCAN": 0.575, "PBEsol": 0.547, "LAK": 0.61}, {"member": "Rh (fcc)", "note": "Few or none of the search's random starts led straight to this form, so a lower one may well exist. In the transmission's longer slab r²SCAN leaves a force of 0.10 eV/Å on a relaxed atom.", "r²SCAN": 0.245, "PBEsol": 0.249, "LAK": 0.239}, {"member": "Ta (bcc)", "r²SCAN": 0.455, "PBEsol": 0.428, "LAK": 0.486, "PBEsol+SOC": 0.437}, {"member": "W (bcc)", "r²SCAN": 1.04, "PBEsol": 0.932, "LAK": 1.28, "PBEsol+SOC": 1.05}], "agreement": {"margin": 0.02, "all methods": {"on_each_member's_sign": {"agree": 7, "disagree": 0}, "on_each_pair's_order": {"agree": 20, "disagree": 0, "too_close_to_tell": 1}}, "PBEsol against r²SCAN": {"on_each_member's_sign": {"agree": 7, "disagree": 0}, "on_each_pair's_order": {"agree": 20, "disagree": 0, "too_close_to_tell": 1}, "mean_difference": -0.0262, "mean_absolute_difference_as_percent_of_the_mean_size": 6.4, "mean_absolute_difference_in_changes_between_members_as_percent_of_their_mean_size": 10.9}, "LAK against r²SCAN": {"on_each_member's_sign": {"agree": 7, "disagree": 0}, "on_each_pair's_order": {"agree": 20, "disagree": 0, "too_close_to_tell": 1}, "mean_difference": 0.0453, "mean_absolute_difference_as_percent_of_the_mean_size": 11.0, "mean_absolute_difference_in_changes_between_members_as_percent_of_their_mean_size": 21.9}, "PBEsol+SOC against r²SCAN": {"on_each_member's_sign": {"agree": 3, "disagree": 0}, "on_each_pair's_order": {"agree": 3, "disagree": 0}, "mean_difference": 0.00733, "mean_absolute_difference_as_percent_of_the_mean_size": 3.1, "mean_absolute_difference_in_changes_between_members_as_percent_of_their_mean_size": 7.1}}}]}